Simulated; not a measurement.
{"film": "Ni", "face": "Ni(111)", "precursor": "Ni(CH2CHCH2)Cp", "co_reactants": ["(CH3)2NNH2"], "abbreviations": {"CpH": "cyclopentadiene, C5H6", "Cp": "cyclopentadienyl, C5H5"}, "about": "A calculated cycle of thermal atomic layer deposition (ALD), in growth on one face of the film itself, so it says nothing of nucleation on another material. Its values are calculated, and use a measurement only where they say so. The precursor and the process may never have been tried, and volatility wasn't calculated. * marks an adsorbed species, (g) a gas and (s) a solid. Formulas show which atoms are joined, and no multiple bonds.", "caveat": "In rev-vdW-DF2's tests of this slab with Cl, CO and an adatom, a finer k-mesh than the energies' moved an energy of adsorption by up to 0.01 eV (0.8%), a wider cell (where the site was the same) by 0.007 eV (0.4%), and more held layers by 0.01 eV (0.6%), where the percentages are of those energies' mean size. r²SCAN+rVV10 makes the clean slab a stronger magnet than rev-vdW-DF2 does (0.81 μB an atom against 0.65), and can stand apart on it: counted from CH₄ and H₂, it puts a C atom 0.48 eV higher, against at most 0.13 on the pure metals without spin.", "series": ["Thermal ALD on Ni(111) with (CH3)2NNH2, in which the metal's precursor changes", "Thermal ALD on Ni(111) from Ni(CH2CHCH2)Cp, in which the co-reactant changes", "Thermal ALD from Ni(CH2CHCH2)Cp and (CH3)2NNH2, in which the film or its face changes"], "conditions": "Ni(CH2CHCH2)Cp at 10 Pa for 2 s, then (CH3)2NNH2 at 100 Pa for 10 s, each followed by 5 s in vacuum.", "method": {"slab": "The slab was cut from the crystal at rev-vdW-DF2's lattice (a = 3.497 Å), and is 6.1 Å thick, with its lowest 50% of atoms held. It's a magnet in rev-vdW-DF2, with up to 0.7 μB on an atom, and the learned potentials that proposed its structures take no spin.", "dft": "Plane-wave PAW DFT in our DFT code. Each adsorbed fragment and each step was calculated alone on a slab about 11 to 14 Å wide. Learned potentials proposed poses and paths, and rev-vdW-DF2 gave the structures and the adsorbates' harmonic vibrations. r²SCAN+rVV10, optB88-vdW and RPBE are single points on those. optB88-vdW is close kin to rev-vdW-DF2, so their agreement shows little. RPBE has no dispersion, and can leave a molecule unbound on those structures, which acts as a false barrier to its landing, so its kinetics means little for bulky precursors.", "network": "The steps were listed by rule: the loss of each ligand, the scissions of small fragments, chosen transfers of H and of ligands, and the ways to volatile products. A step outside that list may be faster. A metal complex or silane that any of our cycles doses is taken only in the pose in which it lands, even where a step makes it on the face. Some have a form that is lower by 0.2 to about 2 eV, so such a step can be far too slow. A larger ligand breaks down only by the one or two routes that a rough search with the learned potential PET-MAD found easiest, and takes H in one order. That choice matters: for one Ru precursor, adding other cycles' carbon fragments cut the growth 7 to 600 times, and the precursor's own deposition thousands of times.", "rates": "Harmonic transition-state theory, on the adsorbates' own modes less a saddle's lowest, with those under 50 cm⁻¹ raised to that, and ideal gases with their full entropy. There's no tunnelling, and equivalent paths count once. Diffusion and a molecule's landing in its adsorbed state are assumed to have no barrier. An atom joins or leaves a solid, with no barrier, as a bare adatom. On a flat face a lone one usually lies well above the solid, so the last ligand may leave more easily at a real step or island. A metal atom can also do so with one of the face's O, as at a kink, and in a further run with one halogen. Either can give etching, which may or may not be real. Where DFT's layers of a compound film's own elements, or of Al or Zn, gather into islands, atoms also pass straight between those and the solids, which can speed etching as well as growth, though a step's values are a lone adatom's. Other atoms first have to leave theirs.", "simulation": "Our own mean-field rate equations, with 15 sites a nm² and nothing fitted to measurements, ran from the clean face for up to 100 cycles. Residues can go on building up for thousands, so even a growth that isn't marked as still changing may later fall, or stop. By-products never return, one with a metal, Si or B but no C or H leaves no faster than its vapour pressure in that functional allows (where it isn't also a reactant, and the calculated solids and 100 Pa of O2 can make it up; RPBE's is often many powers of ten above the others', and can give false etching), and the face keeps its structure. In a cycle, residues stay on top and block the face, and a solid that their chemical potentials favour is only noted. The precursor was also run by itself, on the steps that all its cycles on this face share, and once more with its metal's carbides, nitrides, oxides and phosphides free to grow and one atomic layer of the film within reach. Any carbon of its own can also become graphite, with no barrier, in a third such run, and in no other. In those three its own O, and its N except on a nitride, are crowded as its other fragments are. No other solid has a surface of its own, so the model can miss the growth of an oxide that ends a real window. The cycles ended sooner only where they repeated exactly, or were very slow to integrate. Any others are marked as still changing if their deposit varied by over 5% plus 0.005 atoms a nm² in the last 30, unless they swing. A swing's mean can depend on the time steps. Bare foreign adatoms that are under 1e-20 a site name no solid, unless the face also holds islands of them, or bare carbon chains.", "crowding": "A fragment's binding weakens as in DFT's layers of it, or of one with the same two or more atoms other than H, and steeply beyond the densest, which a small cell can make too sharp for a large ligand. Any other, and NH3, is raised by the layer's spreading pressure times its van der Waals footprint, and if it's volatile by at most its binding. Any attraction in DFT's layers is left out, unless single atoms gather into islands. A gas with a calculated vapour pressure counts as volatile above 1e-4 Pa, a sharp switch that can itself start or stop the growth. Only this cycle's own layers lend their curves, so another cycle on this face may crowd the same fragment differently. A molecule that may lie on top of the layer takes almost no room, so one that evaporates slowly can pile up past a layer. A metal complex's saddle is raised as its reactants are, and any other by the mean of its two sides. There are no hydrogen bonds between unlike species, so NH3 and H2O are hindered too much. In 5678 of our rev-vdW-DF2 calculations of a fragment or a saddle in a layer of another, made after this rule was chosen, the mean rise was 0.52 eV, and 0.80 eV by this rule, whose mean error was 0.50 eV (77% of the rises' mean size). 40% of those layers were of O, CO, Cl or F, and 75% on pure metals. A full layer can jam, since a step's products need their whole size in it, which can give a false lack of growth. Growth can be very sensitive to those sizes: making one residue 7% smaller cut one cycle's a hundredfold, and giving fragments that differ only in H their own sizes, in place of one, moved some onsets by over 200 K, in several functionals alike. The model also assumes that H crowds only H, that bare metal atoms crowd only each other, that a co-reactant's own O, N, halogen, Si, B, Al or Zn species crowd only each other (but for O beside a halide or oxide precursor), and that all the rest crowd each other. In DFT's layers those groups do crowd each other. The assumption stands in for a real layer's defects and for reactions on top of it, so the groups' amounts can add up to more than a real face holds. One further run has a single group. Where a layer was calculated in two cells, and its lone fragment binds more strongly in the wider one than in the narrower, that gain is left out, as is any smaller repulsion."}, "checks_against_measurements": ["This model missed our pass mark against published processes (70% of each outcome right, and temperatures within 50 K, better than guessing their median and 75% in order). So did an earlier version, whose cases guided its changes. It ran at its own doses, on flat faces, and is fitted to no case, but wasn't built blind to any. Growth counted, self-limited or not, at any temperature that the paper tried, unless one foreign solid stayed favoured. The figures are rev-vdW-DF2's. Its new cases are too few for a pass. Of 6 processes that grew the metal, it grew it in 3, but all of those are just old cases with one more dose. In 6 that grew an oxide or a nitride, it grew no metal, but nothing else either. For 7 precursors, its temperatures of decomposition were a mean 219 K from the published ones (42% of the absolute temperature; +162 K with its sign), or 120 K (23%; +40 K) if their carbon can become graphite, against 85 K for guessing their median. Many of the published ones are only upper bounds, and one is disputed. On the old cases, which are no test of the changes, it grew the metal in 19 of the 24 that did (RPBE in 4, and rev-vdW-DF2 in 2 if every adsorbate crowds every other), and wrongly in 3 of the 11 that didn't. It was off by 78 K (16%; +58 K) in 18 lowest reported temperatures of growth, against 47 K for guessing, and by 267 K (50%; +255 K) in 8 of decomposition, or 126 K (24%; +37 K) with graphite, against 86 K. Temperatures outside 50 to 650 °C count as those ends, and without graphite 9 of the 15 precursors didn't decompose below 650 °C. Most of the processes that grew the metal burn the ligands of Ru, Rh or Ir, and none confirms the model's growth from a chloride, or of a silicide or an aluminide.", "The model also missed our pass mark on published processes for Co, Cu, Ni, Pt, W and four nitrides, with no silicide or aluminide among them. They were listed beforehand, but the model was then changed after runs on closely related cycles, and a few weren't calculated. In rev-vdW-DF2 it grew the metal in 13 of 15 that did (7 if every adsorbate crowds every other, and 4 in RPBE), though two of those were only a Cu precursor's own decomposition. The count stayed at 13 until more of nitrogen's steps were added, which made it 14, but that came after these results had been seen, so the gain is no test. It grew the metal in just 2 of 12 more that had been set aside as poorer tests. It grew a conducting nitride in 2 of 10 that did, and only from 450 °C. Of 28 that gave an oxide, another nitride or nothing, it wrongly grew the conductor in 11 (4 with that crowding), and nothing in 14. With O₂ or O₃ as the only co-reactant, all 12 processes of Co, Cu, Ni and W really gave oxides, but it gave the metal in 7. It was off by a mean 122 K (23% of the absolute temperature; +89 K with its sign) in 11 lowest reported temperatures of growth, most of all on the nitrides, against 79 K for guessing their median. In 11 temperatures of decomposition, many only bounds and none on Cu or Ni, it was off by 264 K (51%; +264 K), or 135 K (26%; +84 K) with graphite, against 66 K. Those figures count as 650 °C the 2 that didn't grow below that, and the 7 that didn't decompose (1 with graphite).", "Against the tabulated enthalpies of 26 whole reactions of 12 precursors (halides, carbonyls and RuO₄), for each molecule of precursor, the mean absolute error was 1.57 eV (47% of the mean size) in rev-vdW-DF2, 1.59 (47%) in r²SCAN+rVV10, 1.94 (57%) in optB88-vdW and 1.76 (52%) in RPBE. Every one was too far uphill in every method, so the methods' spread doesn't show this error. VASP repeated three of them in all but RPBE, and was a further 0.05 to 0.36 eV uphill (2% to 13% of the error). In rev-vdW-DF2, 93 differences between them of over 0.3 eV (5.1 on average) were 15% off, and 95% had the right sign. So rev-vdW-DF2 missed our pass mark (0.5 eV and 15%). For 3 that burn two precursors' ligands, the mean absolute error was 5.53 eV (8.9% of the mean size) in rev-vdW-DF2, 4.46 (7.1%) in r²SCAN+rVV10, 5.67 (9.1%) in optB88-vdW and 4.88 (7.8%) in RPBE. So rev-vdW-DF2 missed our pass mark (the same).", "Against 15 barriers of small molecules on Ru, Rh, Ir and NiAl, derived from measurements (three are those of functionals that match molecular beams, one of them RPBE), the mean absolute error was 0.41 eV (46% of the mean size) in rev-vdW-DF2, 0.50 (55%) in r²SCAN+rVV10, 0.35 (39%) in optB88-vdW and 0.16 (18%) in RPBE. On average rev-vdW-DF2 put the 7 from the gas 0.56 eV (77%) too low, the 5 splittings on the surface 0.29 eV (31%) too low and the 3 recombinations 0.28 eV (22%) too high. In rev-vdW-DF2, 29 differences between them of over 0.2 eV (0.87 on average) were 58% off, and 86% had the right sign. So rev-vdW-DF2 missed our pass mark (0.2 eV and 25%, with differences under 50% off and 85% right in sign). RPBE met it. Trends between faces are barely tested. No measured case had a halogen, a precursor or a large ligand, or was on Mo or a silicide.", "Against 9 binding energies of H, O and small molecules on Ru, Rh and Ir, derived from measurements, the mean absolute error was 0.33 eV (29% of the mean size) in rev-vdW-DF2, 0.49 (43%) in r²SCAN+rVV10, 0.33 (29%) in optB88-vdW and 0.29 (25%) in RPBE. In rev-vdW-DF2, all of them were too strong. RPBE's error is mostly that of NH₃ and two alkanes, which it binds too weakly or not at all. In rev-vdW-DF2, 7 differences between them of over 0.2 eV (0.61 on average) were 25% off, and 100% had the right sign. So rev-vdW-DF2 missed our pass mark (0.2 eV and 25%, with differences under 50% off and 85% right in sign). Trends between faces are barely tested. No measured case had a halogen, a precursor or a large ligand, or was on Mo or a compound."], "this_network": {"fragments": 92, "steps": {"with a saddle": 135, "with no saddle on their lowest proposed path": 1, "with an estimated top": 3}, "layers": 14}, "how_steps_are_given": "Each functional's list is the reaction energy and the barrier (electronic, in eV), and log10 of the rate constant per second at 200, 300 and 400 °C. All are for the bare face, and count from reactants that lie apart, so crowding changes them. A rate is the constant times each reactant's coverage, and a landing's is for one site at its dose's pressure. The bonds and the prefactor are rev-vdW-DF2's, and the prefactor goes with the electronic barrier at 300 °C. The lists of fastest steps rank only scissions, chosen transfers and desorption, and not additions or most other reverse steps, which may be faster.", "cycle": {"simulation": "rev-vdW-DF2's at 400 °C", "outcome": "no growth of Ni, with solid C favoured", "route": "A closed route for one unit of film, which doesn't run at any useful rate. It's pieced together from the commonest steps in any of that simulation's cycles, with a preference for taking up a co-reactant and for ordinary by-products.", "net": {"reaction": "Ni(CH2CHCH2)Cp(g) + (CH3)2NNH2(g) → Ni(s) + 8/3 CH3CHCH2(g) + 2 HCN(g)", "electronic energy, and free energy at 200, 300 and 400 °C with each gas at 1 bar, in eV": {"rev-vdW-DF2": [0.77, -1.76, -2.23, -2.71], "r²SCAN+rVV10": [0.96, -1.57, -2.05, -2.52], "optB88-vdW": [0.49, -2.04, -2.52, -3.0], "RPBE": [-0.04, -2.57, -3.05, -3.52]}, "agreement": "The functionals agree on the sign at 300 °C, where they differ by up to 1.00 eV, or 41% of its mean size.", "by_other_methods": {"about": "Enthalpy at 298 K, partly from measurement. The gases and the solid's free atoms are in each method, in Gaussians, with rev-vdW-DF2's vibrations. The atoms condense by their elements' measured enthalpies of sublimation (CRC Handbook, 2000), and a compound forms from its elements in rev-vdW-DF2. It has no spin–orbit coupling, whose lowering of a heavy atom would put deposition further downhill. No rate or simulation uses it. Against the tabulated enthalpies of 12 reductions of gaseous halides and oxides by H₂, the mean absolute error was 0.46 eV (20% of the mean size) in ωB97M-V, 0.55 (23%) in ωB97M(2) and 0.35 (15%) in CCSD(T). So ωB97M-V missed our pass mark (0.5 eV and 15%). On the 26 reactions by which the slabs' methods were checked, the mean absolute error was 0.72 eV (21% of the mean size) in ωB97M-V, 0.85 (25%) in ωB97M(2) and 0.32 (9.4%) in CCSD(T). On the 3 that burn ligands, the mean absolute error was 1.68 eV (2.7% of the mean size) in ωB97M-V, 1.68 (2.7%) in ωB97M(2) and 0.32 (2.1%) in CCSD(T) (on the 1 that gave a value). No scored case had Rh or Ir. The double hybrid ωB97M(2) can break down on Ni and Co complexes: it gives 4.0 eV for Ni(CO)4 → Ni + 4 CO, over twice CCSD(T)'s 1.9. No scored case had Co.", "enthalpy_at_25_°C_eV": {"CCSD(T)": 0.3, "ωB97M-V": -0.5, "ωB97M(2)": 1.34}}}, "doses": [{"dose": "Ni(CH2CHCH2)Cp", "sum": "Ni(CH2CHCH2)Cp(g) + 3 CCHCHC* → Ni(s) + 8/3 CH3CHCH2(g) + 6 C2*", "steps": [{"step": "Ni(CH2CHCH2)Cp(g) → Ni(CH2CHCH2)(Cp)*", "rev-vdW-DF2": [-1.08, 0.0, 3.8, 3.8, 3.7], "r²SCAN+rVV10": [-1.18, 0.0, 3.8, 3.8, 3.7], "optB88-vdW": [-1.03, 0.0, 3.8, 3.8, 3.7], "RPBE": [0.55, 0.55, -6.0, -4.9, -4.1]}, {"step": "Ni(CH2CHCH2)(Cp)* → Ni(cyclo[CCHCHCHCH])(CH2CHCH2)* + H*", "rev-vdW-DF2": [-1.73, 0.55, 8.1, 9.0, 9.6], "r²SCAN+rVV10": [-1.84, 0.5, 8.6, 9.3, 9.9], "optB88-vdW": [-1.71, 0.53, 8.3, 9.1, 9.7], "RPBE": [-1.18, 0.42, 9.5, 10.1, 10.6], "bonds_at_the_saddle": "C–H 1.65 Å", "log10_prefactor": 13.8}, {"step": "Ni(cyclo[CCHCHCHCH])(CH2CHCH2)* → Ni(CH2CHCH2)* + cyclo[CCHCHCHCH]*", "note": "Its lowest proposed path only rose, with no saddle, so the barrier is a lower bound for that path.", "rev-vdW-DF2": [0.91, 0.91, 4.4, 6.0, 7.1], "r²SCAN+rVV10": [1.04, 1.04, 3.0, 5.0, 6.4], "optB88-vdW": [0.88, 0.88, 4.7, 6.4, 7.4], "RPBE": [0.62, 0.69, 6.1, 7.3, 8.2], "log10_prefactor": 14.0}, {"step": "cyclo[CCHCHCHCH]* → CHCHCHCHC*", "rev-vdW-DF2": [-0.25, 0.58, 7.0, 8.0, 8.7], "r²SCAN+rVV10": [-0.37, 0.61, 6.7, 7.7, 8.5], "optB88-vdW": [-0.23, 0.65, 6.2, 7.4, 8.2], "RPBE": [-0.17, 0.7, 5.7, 6.9, 7.8], "bonds_at_the_saddle": "C–C 1.92 Å", "log10_prefactor": 13.1}, {"step": "CHCHCHCHC* → CHCCHCHC* + H*", "rev-vdW-DF2": [-0.28, 0.75, 6.7, 7.9, 8.8], "r²SCAN+rVV10": [-0.09, 0.98, 4.2, 5.9, 7.0], "optB88-vdW": [-0.24, 0.76, 6.6, 7.8, 8.6], "RPBE": [-0.29, 0.72, 7.0, 8.2, 9.0], "bonds_at_the_saddle": "C–H 1.52 Å", "log10_prefactor": 14.5}, {"step": "CHCCHCHC* → CCHCHC* + CH*", "rev-vdW-DF2": [0.39, 1.11, 1.4, 3.4, 4.8], "r²SCAN+rVV10": [0.41, 1.06, 1.9, 3.8, 5.2], "optB88-vdW": [0.43, 1.18, 0.7, 2.8, 4.3], "RPBE": [0.55, 1.32, -0.8, 1.6, 3.3], "bonds_at_the_saddle": "C–C 1.93 Å", "log10_prefactor": 13.2}, {"step": "CCHCHC* → 2 CHC*", "times": "4", "rev-vdW-DF2": [0.29, 1.38, -0.5, 2.0, 3.8], "r²SCAN+rVV10": [0.21, 1.32, 0.2, 2.5, 4.2], "optB88-vdW": [0.34, 1.45, -1.2, 1.4, 3.3], "RPBE": [0.37, 1.49, -1.6, 1.1, 3.0], "bonds_at_the_saddle": "C–C 1.98 Å", "log10_prefactor": 14.2}, {"step": "CHC* → C2* + H*", "times": "19/3", "rev-vdW-DF2": [0.51, 1.3, 1.0, 3.1, 4.7], "r²SCAN+rVV10": [0.42, 1.28, 1.2, 3.3, 4.8], "optB88-vdW": [0.53, 1.35, 0.4, 2.6, 4.2], "RPBE": [0.57, 1.35, 0.4, 2.7, 4.3], "bonds_at_the_saddle": "C–H 1.46 Å", "log10_prefactor": 14.5}, {"step": "Ni(CH2CHCH2)* + H* → Ni* + CH3CHCH2*", "note": "Its top is the highest of several saddles.", "rev-vdW-DF2": [0.36, 0.79, 4.4, 5.8, 6.8], "r²SCAN+rVV10": [0.25, 0.74, 5.0, 6.3, 7.2], "optB88-vdW": [0.38, 0.89, 3.3, 4.9, 6.0], "RPBE": [0.65, 1.15, 0.6, 2.7, 4.1], "bonds_at_the_saddle": "Ni–C 1.96 Å, C–H 1.75 Å", "log10_prefactor": 12.8}, {"step": "CHC* + H* → C2H2*", "times": "5/3", "rev-vdW-DF2": [-0.31, 0.82, 5.1, 6.6, 7.7], "r²SCAN+rVV10": [-0.29, 0.84, 4.9, 6.5, 7.6], "optB88-vdW": [-0.34, 0.83, 4.9, 6.5, 7.6], "RPBE": [-0.39, 0.85, 4.8, 6.3, 7.5], "bonds_at_the_saddle": "C–H 1.77 Å", "log10_prefactor": 13.8}, {"step": "C2* → 2 C*", "times": "1/3", "rev-vdW-DF2": [0.36, 1.46, -2.3, 0.4, 2.3], "r²SCAN+rVV10": [0.66, 1.79, -5.7, -2.5, -0.2], "optB88-vdW": [0.37, 1.49, -2.6, 0.1, 2.0], "RPBE": [0.51, 1.56, -3.3, -0.4, 1.6], "bonds_at_the_saddle": "C–C 2.00 Å", "log10_prefactor": 13.3}, {"step": "C* + H* → CH*", "times": "2/3", "rev-vdW-DF2": [-0.43, 0.87, 4.6, 6.2, 7.3], "r²SCAN+rVV10": [-0.42, 0.85, 4.8, 6.3, 7.5], "optB88-vdW": [-0.48, 0.88, 4.5, 6.1, 7.3], "RPBE": [-0.58, 0.85, 4.7, 6.3, 7.4], "bonds_at_the_saddle": "C–H 1.73 Å", "log10_prefactor": 13.8}, {"step": "C2H2* + CH* → CHCHCH*", "times": "5/3", "rev-vdW-DF2": [0.28, 1.04, 1.8, 3.7, 5.1], "r²SCAN+rVV10": [0.17, 0.98, 2.4, 4.3, 5.5], "optB88-vdW": [0.23, 1.06, 1.5, 3.5, 4.9], "RPBE": [0.25, 1.05, 1.6, 3.6, 5.0], "bonds_at_the_saddle": "C–C 1.98 Å", "log10_prefactor": 12.9}, {"step": "CHCHCH* + H* → CH2CHCH*", "times": "5/3", "rev-vdW-DF2": [0.13, 0.58, 7.1, 8.2, 9.0], "r²SCAN+rVV10": [0.06, 0.56, 7.3, 8.4, 9.1], "optB88-vdW": [0.11, 0.6, 6.9, 8.1, 8.9], "RPBE": [0.05, 0.56, 7.3, 8.4, 9.1], "bonds_at_the_saddle": "C–H 1.70 Å", "log10_prefactor": 13.3}, {"step": "CH2CHCH* + H* → CH2CHCH2*", "times": "5/3", "rev-vdW-DF2": [0.0, 0.56, 7.5, 8.5, 9.3], "r²SCAN+rVV10": [-0.01, 0.58, 7.2, 8.3, 9.1], "optB88-vdW": [-0.04, 0.56, 7.4, 8.5, 9.2], "RPBE": [-0.07, 0.56, 7.5, 8.5, 9.3], "bonds_at_the_saddle": "C–H 1.75 Å", "log10_prefactor": 13.4}, {"step": "CH2CHCH2* + H* → CH3CHCH2*", "times": "5/3", "rev-vdW-DF2": [0.25, 0.72, 5.3, 6.8, 7.8], "r²SCAN+rVV10": [0.3, 0.88, 3.6, 5.4, 6.6], "optB88-vdW": [0.12, 0.65, 6.1, 7.4, 8.3], "RPBE": [-0.08, 0.52, 7.4, 8.5, 9.3], "bonds_at_the_saddle": "C–H 1.44 Å", "log10_prefactor": 13.1}, {"step": "CH3CHCH2* → CH3CHCH2(g)", "times": "8/3", "rev-vdW-DF2": [1.11, 1.11, 5.8, 7.8, 9.1], "r²SCAN+rVV10": [1.31, 1.31, 3.6, 6.0, 7.6], "optB88-vdW": [1.04, 1.04, 6.5, 8.4, 9.6], "RPBE": [0.05, 0.05, 13.0, 13.1, 13.1], "log10_prefactor": 17.5}, {"step": "Ni* → Ni(s)", "reaction_energy_eV": {"rev-vdW-DF2": -1.17, "r²SCAN+rVV10": -1.26, "optB88-vdW": -1.11, "RPBE": -1.05}}]}, {"dose": "(CH3)2NNH2", "sum": "(CH3)2NNH2(g) + 6 C2* → 3 CCHCHC* + 2 HCN(g)", "steps": [{"step": "(CH3)2NNH2(g) → (CH3)2NNH2*", "rev-vdW-DF2": [-1.42, 0.0, 5.0, 5.0, 4.9], "r²SCAN+rVV10": [-1.64, 0.0, 5.0, 5.0, 4.9], "optB88-vdW": [-1.47, 0.0, 5.0, 5.0, 4.9], "RPBE": [-0.17, 0.0, 1.2, 1.1, 1.1]}, {"step": "(CH3)2NNH2* → CH3N(CH2)NH2* + H*", "rev-vdW-DF2": [-0.1, 0.77, 6.6, 7.7, 8.6], "r²SCAN+rVV10": [-0.17, 0.9, 5.2, 6.6, 7.6], "optB88-vdW": [-0.01, 0.85, 5.7, 7.0, 8.0], "RPBE": [0.12, 0.79, 6.3, 7.5, 8.4], "bonds_at_the_saddle": "C–H 1.57 Å", "log10_prefactor": 14.5}, {"step": "CH3N(CH2)NH2* → CH3N(CH)NH2* + H*", "rev-vdW-DF2": [-0.13, 0.59, 8.2, 9.0, 9.7], "r²SCAN+rVV10": [0.07, 0.65, 7.6, 8.6, 9.3], "optB88-vdW": [-0.06, 0.69, 7.1, 8.2, 8.9], "RPBE": [-0.24, 0.71, 6.9, 8.0, 8.7], "bonds_at_the_saddle": "C–H 1.66 Å", "log10_prefactor": 14.2}, {"step": "CH3N(CH)NH2* → CH3NCH* + NH2*", "rev-vdW-DF2": [-1.4, 0.33, 9.8, 10.3, 10.6], "r²SCAN+rVV10": [-1.59, 0.26, 10.5, 10.8, 11.1], "optB88-vdW": [-1.41, 0.3, 10.1, 10.6, 10.9], "RPBE": [-1.19, 0.52, 7.7, 8.6, 9.2], "bonds_at_the_saddle": "N–N 1.87 Å", "log10_prefactor": 13.1}, {"step": "CH3NCH* → CH3NC* + H*", "rev-vdW-DF2": [-0.2, 0.76, 6.9, 8.1, 9.0], "r²SCAN+rVV10": [-0.06, 0.74, 7.0, 8.2, 9.1], "optB88-vdW": [-0.19, 0.78, 6.6, 7.9, 8.8], "RPBE": [-0.41, 0.69, 7.6, 8.7, 9.5], "bonds_at_the_saddle": "C–H 1.55 Å", "log10_prefactor": 14.8}, {"step": "CH3NC* → CH2NC* + H*", "rev-vdW-DF2": [0.39, 1.15, 0.5, 2.3, 3.6], "r²SCAN+rVV10": [0.45, 1.07, 1.3, 3.0, 4.2], "optB88-vdW": [0.44, 1.26, -0.7, 1.3, 2.8], "RPBE": [0.52, 1.57, -4.0, -1.4, 0.5], "bonds_at_the_saddle": "C–H 1.58 Å", "log10_prefactor": 12.4}, {"step": "CH2NC* → CHNC* + H*", "rev-vdW-DF2": [0.15, 0.7, 5.9, 7.0, 7.7], "r²SCAN+rVV10": [0.01, 0.5, 8.1, 8.7, 9.2], "optB88-vdW": [0.28, 0.85, 4.4, 5.7, 6.6], "RPBE": [0.62, 1.15, 1.2, 3.1, 4.4], "bonds_at_the_saddle": "C–H 1.67 Å", "log10_prefactor": 13.1}, {"step": "CHNC* → CN* + CH*", "rev-vdW-DF2": [-0.69, 0.4, 9.3, 10.0, 10.5], "r²SCAN+rVV10": [-0.89, 0.4, 9.3, 10.0, 10.6], "optB88-vdW": [-0.71, 0.38, 9.5, 10.2, 10.7], "RPBE": [-0.67, 0.38, 9.5, 10.2, 10.7], "bonds_at_the_saddle": "N–C 1.82 Å", "log10_prefactor": 13.5}, {"step": "NH2* → NH* + H*", "rev-vdW-DF2": [-0.38, 0.74, 7.2, 8.2, 9.0], "r²SCAN+rVV10": [-0.31, 0.8, 6.5, 7.7, 8.5], "optB88-vdW": [-0.32, 0.82, 6.3, 7.5, 8.3], "RPBE": [-0.23, 0.87, 5.7, 7.0, 8.0], "bonds_at_the_saddle": "N–H 1.36 Å", "log10_prefactor": 14.7}, {"step": "NH* → H* + N*", "rev-vdW-DF2": [0.29, 1.37, 0.8, 3.1, 4.7], "r²SCAN+rVV10": [0.36, 1.47, -0.3, 2.2, 3.9], "optB88-vdW": [0.32, 1.43, 0.2, 2.6, 4.3], "RPBE": [0.35, 1.4, 0.5, 2.8, 4.4], "bonds_at_the_saddle": "N–H 1.39 Å", "log10_prefactor": 15.1}, {"step": "CN* + H* → HCN*", "rev-vdW-DF2": [-0.07, 1.0, 3.3, 5.2, 6.5], "r²SCAN+rVV10": [0.06, 1.1, 2.3, 4.3, 5.7], "optB88-vdW": [-0.07, 1.02, 3.1, 5.0, 6.3], "RPBE": [-0.09, 1.0, 3.3, 5.2, 6.5], "bonds_at_the_saddle": "C–H 1.66 Å", "log10_prefactor": 13.9}, {"step": "C2* + H* → CHC*", "times": "6", "rev-vdW-DF2": [-0.51, 0.79, 5.5, 6.9, 7.9], "r²SCAN+rVV10": [-0.42, 0.86, 4.7, 6.3, 7.4], "optB88-vdW": [-0.53, 0.82, 5.1, 6.6, 7.6], "RPBE": [-0.57, 0.78, 5.6, 7.0, 7.9], "bonds_at_the_saddle": "C–H 1.46 Å", "log10_prefactor": 13.8}, {"step": "2 CHC* → CCHCHC*", "times": "3", "rev-vdW-DF2": [-0.29, 1.1, 1.1, 3.2, 4.6], "r²SCAN+rVV10": [-0.21, 1.11, 1.0, 3.1, 4.5], "optB88-vdW": [-0.34, 1.11, 1.0, 3.1, 4.6], "RPBE": [-0.37, 1.12, 0.9, 3.0, 4.5], "bonds_at_the_saddle": "C–C 1.98 Å", "log10_prefactor": 12.8}, {"step": "CH* + N* → HCN*", "rev-vdW-DF2": [-0.06, 1.17, 0.8, 3.0, 4.5], "r²SCAN+rVV10": [-0.3, 1.12, 1.3, 3.4, 4.9], "optB88-vdW": [-0.04, 1.19, 0.6, 2.8, 4.4], "RPBE": [-0.07, 1.19, 0.6, 2.9, 4.4], "bonds_at_the_saddle": "C–N 1.84 Å", "log10_prefactor": 13.3}, {"step": "HCN* → HCN(g)", "times": "2", "rev-vdW-DF2": [1.7, 1.7, -0.9, 2.2, 4.3], "r²SCAN+rVV10": [1.92, 1.92, -3.2, 0.3, 2.7], "optB88-vdW": [1.55, 1.55, 0.7, 3.5, 5.4], "RPBE": [0.83, 0.83, 8.3, 9.8, 10.8], "log10_prefactor": 17.1}]}]}, "competing_reactions": {"fastest_steps_of_each_reactant_and_ligand": {"Ni(CH2CHCH2)(Cp)*": [{"step": "Ni(CH2CHCH2)(Cp)* → Ni(cyclo[CCHCHCHCH])(CH2CHCH2)* + H*", "values": "as above"}, {"step": "Ni(CH2CHCH2)(Cp)* → Ni(CH2CHCH2)* + (Cp)*", "rev-vdW-DF2": [-1.5, 8.1, 8.8, 9.3], "r²SCAN+rVV10": [-1.48, 0.52, 7.5, 8.3, 8.9], "optB88-vdW": [-1.55, 0.48, 8.0, 8.7, 9.2], "RPBE": [-1.3, 0.77, 4.9, 6.1, 7.0], "bonds_at_the_saddle": "Ni–C 1.99 Å", "log10_prefactor": 12.9}, {"step": "Ni(CH2CHCH2)(Cp)* → Ni(CH2CHCH)(Cp)* + H*", "rev-vdW-DF2": [-1.61, 0.55, 7.8, 8.6, 9.2], "r²SCAN+rVV10": [-1.85, 0.51, 8.2, 8.9, 9.5], "optB88-vdW": [-1.55, 0.55, 7.8, 8.6, 9.2], "RPBE": [-1.2, 0.4, 9.4, 9.9, 10.3], "bonds_at_the_saddle": "C–H 1.50 Å", "log10_prefactor": 13.4}, {"step": "Ni(CH2CHCH2)(Cp)* → Ni(CH2CHCH2)Cp(g)", "rev-vdW-DF2": [1.08, 1.08, 5.5, 7.4, 8.8], "r²SCAN+rVV10": [1.18, 1.18, 4.4, 6.5, 8.0], "optB88-vdW": [1.03, 1.03, 6.1, 7.9, 9.1], "RPBE": [-0.55, 0.0, 13.0, 13.1, 13.1], "log10_prefactor": 16.9}], "(CH3)2NNH2*": [{"step": "(CH3)2NNH2* → CH3N(CH2)NH2* + H*", "values": "as above"}, {"step": "(CH3)2NNH2* → (CH3)2NNH2(g)", "rev-vdW-DF2": [1.42, 1.42, 3.5, 6.0, 7.6], "r²SCAN+rVV10": [1.64, 1.64, 1.2, 4.0, 6.0], "optB88-vdW": [1.47, 1.47, 3.0, 5.5, 7.3], "RPBE": [0.17, 0.17, 13.0, 13.1, 13.1], "log10_prefactor": 18.4}], "CH2CHCH2*": [{"step": "CH2CHCH2* → CH2CHCH* + H*", "rev-vdW-DF2": [0.0, 0.55, 8.3, 9.1, 9.7], "r²SCAN+rVV10": [0.01, 0.59, 7.9, 8.8, 9.4], "optB88-vdW": [0.04, 0.6, 7.8, 8.7, 9.4], "RPBE": [0.07, 0.62, 7.5, 8.5, 9.2], "bonds_at_the_saddle": "C–H 1.75 Å", "log10_prefactor": 14.0}], "(Cp)*": [{"step": "(Cp)* → CHCHCHCHCH*", "rev-vdW-DF2": [0.52, 0.9, 3.6, 5.2, 6.3], "r²SCAN+rVV10": [0.49, 0.91, 3.6, 5.1, 6.3], "optB88-vdW": [0.61, 0.97, 2.9, 4.6, 5.8], "RPBE": [0.7, 1.02, 2.4, 4.2, 5.4], "bonds_at_the_saddle": "C–C 2.04 Å", "log10_prefactor": 13.2}, {"step": "(Cp)* → cyclo[CCHCHCHCH]* + H*", "rev-vdW-DF2": [0.67, 1.19, 2.2, 4.2, 5.6], "r²SCAN+rVV10": [0.68, 1.25, 1.6, 3.7, 5.1], "optB88-vdW": [0.72, 1.24, 1.6, 3.7, 5.2], "RPBE": [0.74, 1.28, 1.2, 3.4, 4.9], "bonds_at_the_saddle": "C–H 1.89 Å", "log10_prefactor": 14.7}]}, "the_precursor_alone": {"about": "One dose and purge of the precursor on the clean face at 400 °C, in rev-vdW-DF2's simulation.", "gases_given_off_less_taken_up_per_nm2": {"H2(g)": 6.8, "Ni(CH2CHCH2)Cp(g)": -2.2, "C2H2(g)": 0.0097}, "left_on_each_nm2": {"CCHCHC*": 2.3, "CCHCCHC*": 0.99, "CHCCHC*": 0.78}, "one_of_its_routes": "Ni(CH2CHCH2)Cp(g) → Ni(s) + 2 CCHCHC* + 3 H2(g)", "steps": [{"step": "Ni(CH2CHCH2)Cp(g) → Ni(CH2CHCH2)(Cp)*", "values": "as above"}, {"step": "Ni(CH2CHCH2)(Cp)* → Ni(cyclo[CCHCHCHCH])(CH2CHCH2)* + H*", "values": "as above"}, {"step": "Ni(cyclo[CCHCHCHCH])(CH2CHCH2)* → Ni(CH2CHCH2)* + cyclo[CCHCHCHCH]*", "values": "as above"}, {"step": "cyclo[CCHCHCHCH]* → CHCHCHCHC*", "values": "as above"}, {"step": "CHCHCHCHC* → CHCCHCHC* + H*", "values": "as above"}, {"step": "CHCCHCHC* → CCHCHC* + CH*", "values": "as above"}, {"step": "Ni(CH2CHCH2)* → Ni* + CH2CHCH2*", "rev-vdW-DF2": [0.11, 0.42, 7.8, 8.5, 9.0], "r²SCAN+rVV10": [-0.05, 0.32, 8.9, 9.4, 9.8], "optB88-vdW": [0.26, 0.46, 7.4, 8.1, 8.7], "RPBE": [0.72, 0.9, 2.7, 4.3, 5.4], "bonds_at_the_saddle": "Ni–C 2.65 Å", "log10_prefactor": 12.2}, {"step": "CH2CHCH2* → CH2CHCH* + H*", "values": "as above"}, {"step": "CH2CHCH* → CHCHCH* + H*", "rev-vdW-DF2": [-0.13, 0.45, 9.5, 10.1, 10.6], "r²SCAN+rVV10": [-0.06, 0.5, 8.9, 9.7, 10.3], "optB88-vdW": [-0.11, 0.49, 9.0, 9.8, 10.3], "RPBE": [-0.05, 0.51, 8.8, 9.6, 10.2], "bonds_at_the_saddle": "C–H 1.70 Å", "log10_prefactor": 14.1}, {"step": "CHCHCH* → C2H2* + CH*", "rev-vdW-DF2": [-0.28, 0.75, 5.2, 6.6, 7.6], "r²SCAN+rVV10": [-0.17, 0.81, 4.7, 6.1, 7.1], "optB88-vdW": [-0.23, 0.83, 4.5, 6.0, 7.0], "RPBE": [-0.25, 0.81, 4.7, 6.1, 7.2], "bonds_at_the_saddle": "C–C 1.98 Å", "log10_prefactor": 13.2}, {"step": "2 CH* → C2H2*", "rev-vdW-DF2": [-0.32, 0.75, 5.0, 6.5, 7.4], "r²SCAN+rVV10": [-0.52, 0.66, 6.0, 7.3, 8.1], "optB88-vdW": [-0.28, 0.78, 4.6, 6.1, 7.2], "RPBE": [-0.31, 0.78, 4.7, 6.2, 7.2], "bonds_at_the_saddle": "C–C 1.90 Å", "log10_prefactor": 13.0}, {"step": "C2H2* → CHC* + H*", "times": "2", "rev-vdW-DF2": [0.31, 1.13, 2.9, 4.8, 6.1], "r²SCAN+rVV10": [0.29, 1.13, 2.9, 4.8, 6.2], "optB88-vdW": [0.34, 1.17, 2.4, 4.4, 5.8], "RPBE": [0.39, 1.24, 1.7, 3.9, 5.3], "bonds_at_the_saddle": "C–H 1.77 Å", "log10_prefactor": 14.7}, {"step": "2 CHC* → CCHCHC*", "values": "as above"}, {"step": "2 H* → H2*, with no saddle by assumption", "times": "3", "note": "Many starts of H2* fell apart as they relaxed on the learned potential PET-MAD, so the simulation lets it split and rejoin with no saddle, beside any path that has one. DFT didn't test that.", "reaction_energy_eV": {"rev-vdW-DF2": 0.82, "r²SCAN+rVV10": 0.85, "optB88-vdW": 0.79, "RPBE": 0.76}}, {"step": "H2* → H2(g)", "times": "3", "rev-vdW-DF2": [0.26, 0.26, 11.8, 12.2, 12.4], "r²SCAN+rVV10": [0.35, 0.35, 10.9, 11.4, 11.7], "optB88-vdW": [0.2, 0.2, 12.5, 12.7, 12.9], "RPBE": [0.0, 0.0, 13.0, 13.1, 13.1], "log10_prefactor": 14.4}, {"step": "Ni* → Ni(s)", "values": "as above"}]}, "by_thermodynamics": {"about": "Each reactant's most favourable overall reaction by itself or with the film, whatever its rate, among the calculated solids and this network's gases, by rev-vdW-DF2's free energy at 300 °C.", "Ni(CH2CHCH2)Cp": {"reaction": "Ni(CH2CHCH2)Cp(g) → Ni(s) + 11/2 C(s) + 5/2 CH4(g)", "electronic energy, and free energy at 200, 300 and 400 °C with each gas at 1 bar, in eV": {"rev-vdW-DF2": [-4.39, -5.11, -5.25, -5.38], "r²SCAN+rVV10": [-4.53, -5.25, -5.39, -5.52], "optB88-vdW": [-4.5, -5.22, -5.36, -5.49], "RPBE": [-3.59, -4.31, -4.45, -4.57]}, "agreement": "The functionals agree on the sign at 300 °C, where they differ by up to 0.94 eV, or 18% of its mean size."}, "(CH3)2NNH2": {"reaction": "(CH3)2NNH2(g) → N2(g) + 2 CH4(g)", "electronic energy, and free energy at 200, 300 and 400 °C with each gas at 1 bar, in eV": {"rev-vdW-DF2": [-1.71, -3.26, -3.54, -3.81], "r²SCAN+rVV10": [-1.76, -3.32, -3.59, -3.87], "optB88-vdW": [-1.83, -3.38, -3.66, -3.94], "RPBE": [-2.3, -3.86, -4.13, -4.41]}, "agreement": "The functionals agree on the sign at 300 °C, where they differ by up to 0.59 eV, or 16% of its mean size."}}, "decomposition_in_the_gas": {"method": "Single points in Gaussian bases in our DFT code, on PBE0-D3(BJ) structures, for the single steps that a search with the learned potential OrbMol-v2 found likeliest. Saddles have transition-state theory's rates, and bonds that break without one a ceiling, from rejoining at every collision. The rates are for 10 Pa of the vapour in 100 Pa of N2, and are forward ones alone, so less is lost where the products rejoin. Surfaces, chains and routes of several steps aren't counted, and can be far faster. Against 5 measured rates of silanes' and aluminium alkyls' eliminations at high pressure, the rates were off by a mean factor of 18.1 in ωB97M-V, 19.8 in PBE0-D3(BJ) and 86.0 in r²SCAN-D4. As free-energy barriers, in ωB97M-V, 8 differences between them of over 0.2 eV (0.68 on average) were 29% off, and 100% had the right sign. So ωB97M-V missed our pass mark (tenfold, with differences under 50% off and 85% right in sign). No transition metal's rate was checked, nor the slowing at low pressure. These rates aren't in the simulation.", "Ni(CH2CHCH2)Cp": {"fastest_at_400_°C": "Ni(CH2CHCH2)Cp → NiHCp + CH2CCH2", "doubts": ["Some of these results are doubtful; see the notes after them."], "log10 of a ceiling on the calculated channels' forward rate per second at 200, 300 and 400 °C": {"ωB97M-V": [-7.3, -2.6, 0.7], "PBE0-D3(BJ)": [-8.6, -3.6, -0.2], "r²SCAN-D4": [-12.4, -6.8, -2.9], "ωB97M(2)": [-23.1, -15.6, -10.4], "CCSD(T)": [-15.0, -8.9, -4.7]}, "notes_on_the_results": {"doubts": ["The fastest channel, Ni(CH2CHCH2)Cp → NiHCp + CH2CCH2, needs a change of spin, so its real rate may be lower by many powers of ten.", "ωB97M-V's energy of Ni(CH2CHCH2)Cp → NiHCp + CH2CCH2 is 70 kJ/mol below CCSD(T)'s 337 (both electronic), so the main value is unsure.", "The energy of Ni(CH2CHCH2)Cp → NiHCp + CH2CCH2 by ωB97M(2) lies 97 kJ/mol outside the other functionals' 267 to 313 (all electronic). Either side may be wrong."]}}, "(CH3)2NNH2": {"fastest_at_400_°C": "(CH3)2NNH2 → N(CH3)2 + NH2", "log10 of a ceiling on the calculated channels' forward rate per second at 200, 300 and 400 °C": {"ωB97M-V": [-9.6, -4.9, -1.7], "PBE0-D3(BJ)": [-8.5, -4.0, -1.1], "r²SCAN-D4": [-6.3, -2.5, 0.1], "ωB97M(2)": [-10.2, -5.3, -2.0], "CCSD(T)": [-9.4, -4.7, -1.6]}}}}, "simulated_growth": {"about": "Simulated every 25 °C. Growth is the metal's atoms a nm² in the last cycle, and counts from 0.15. It's unlimited, as in chemical vapour deposition, if it's over 30 or if a dose of the precursor by itself still deposits over a quarter as much after 200 to 1,900 s of it, on the shared steps, which lack any traps or routes that this cycle's add. That deposit may then still be changing, by tenfold or more. What one reactant deposits otherwise is named at about that share, and etching is a net loss of the metal. Such rates assume an endless supply of gas. Self-limited growth needn't be saturated, since the cycle may clear the residues that stop a reactant by itself. A window is where growth is self-limited, the metal's share of the deposit is within 9 at.% of the film's, the precursor doesn't go on depositing with its residues, and no foreign solid is named. One is named only if it's favoured at the end of every dose (in unlimited growth, of the precursor's), among the elements and the incomplete set of compounds, nearly all binary, that were calculated. The face also has to hold over one atom a nm² of each of its foreign elements, even if only in whole ligands, so a solid may be favoured within a window too. Of several, the one that gains most for each of its atoms is named, though another may be more stable. Where the cycles swing, and no solid passes that test in all of them, one that passes it in over half of them is named. All four functionals put every checked deposition from a halide, a carbonyl or RuO4 too far uphill, by about half of its enthalpy's mean size, so a lack of growth, or etching, may be false even where they agree.", "doubt": "The precursor's carbon has no sink in the model's main runs, so any that stays shuts the face, and limits the growth by assumption. A lack of deposition by the precursor alone, or a window's upper end, is therefore no sign that it's stable. In the other limit, if its carbon can also become graphite with no barrier, which may be too easy, the precursor alone first goes on depositing at 300 °C in rev-vdW-DF2. Only bare C atoms and chains become graphite, so any other fragments can jam the face, and delay that by over 100 K.", "rev-vdW-DF2": {"outcomes": {"50 to 525 °C": "no growth of Ni, with solid C favoured", "550 to 650 °C": "unlimited growth, with solid C favoured"}, "°C": [100, 150, 200, 250, 300, 350, 400], "Ni in a cycle": [0, 0, 0, 0, 0, 0, 0], "Ni from the precursor alone, with no sink for its carbon": [0, 0, 0, 0, 0, 0, 0], "Ni from the precursor alone, if its residues can form solids, and its carbon graphite, with no barrier": [0, 0, 0, 0, 3.8, 17, 400], "where_the_layer_swings_from_cycle_to_cycle_so_that_the_last_ones'_mean_is_given": "600 °C", "C left in broken ligands by its first dose": [12, 14, 16, 17, 17, 17, 17], "at_400_°C_where_the_cycles_give_no_growth": {"left_on_each_nm2": {"CCHCHC*": 1.7, "CCHCCHC*": 1.7, "CHCCHC*": 0.62}, "most_limiting_step": "Ni(CH2CHCH2)(Cp)* → Ni(CH2CHCH)(Cp)* + H*, in the dose and purge of Ni(CH2CHCH2)Cp. Its barrier on the bare face is 0.55 eV. Made ten times faster both ways, it raises the growth a few cycles later from 0.005 to 0.0075, the most of 29 tried that pile up no residue. Over the last 20 of 200 more cycles the mean growth is 0.0077 with that haste, and 0.005 without."}}, "r²SCAN+rVV10": {"outcomes": {"50 to 550 °C": "no growth of Ni, with solid C favoured", "575 to 650 °C": "unlimited growth, with solid C favoured"}, "°C": [100, 150, 200, 250, 300, 350, 400], "Ni in a cycle": [0, 0, 0, 0, 0, 0, 0.0056], "Ni from the precursor alone, with no sink for its carbon": [0, 0, 0.013, 0, 0, 0, 0], "Ni from the precursor alone, if its residues can form solids, and its carbon graphite, with no barrier": [0, 0, 0.021, 2.8, 9.4, 28, 540], "where_the_layer_swings_from_cycle_to_cycle_so_that_the_last_ones'_mean_is_given": "575 °C", "C left in broken ligands by its first dose": [11, 12, 13, 17, 18, 18, 18], "at_400_°C_where_the_cycles_give_no_growth": {"left_on_each_nm2": {"CCHCCHC*": 2.0, "CCHCHC*": 1.5, "CHCCHC*": 0.41, "C2*": 0.081}, "most_limiting_step": "C2H2* → C2H2(g), in the dose and purge of (CH3)2NNH2. Its barrier on the bare face is 2.99 eV. Made ten times faster both ways, it raises the growth a few cycles later from 0.0056 to 0.012, the most of 14 tried that pile up no residue. Over the last 20 of 200 more cycles the mean growth is 0.013 with that haste, and 0.0056 without."}}, "optB88-vdW": {"outcomes": {"50 to 500 °C": "no growth of Ni, with solid C favoured", "525 to 650 °C": "unlimited growth, with solid C favoured"}, "°C": [100, 150, 200, 250, 300, 350, 400], "Ni in a cycle": [0, 0, 0, 0, 0, 0, 0.015], "Ni from the precursor alone, with no sink for its carbon": [0, 0.0061, 0, 0, 0, 0, 0], "Ni from the precursor alone, if its residues can form solids, and its carbon graphite, with no barrier": [0, 0.0061, 0, 0, 2.7, 14, 260], "C left in broken ligands by its first dose": [12, 13, 16, 16, 17, 17, 17], "at_400_°C_where_the_cycles_give_no_growth": {"left_on_each_nm2": {"CCHCHC*": 2.0, "CCHCCHC*": 1.6, "CHCCHC*": 0.3, "C2*": 0.055}, "most_limiting_step": "C2H2* → C2H2(g), in the dose and purge of (CH3)2NNH2. Its barrier on the bare face is 2.65 eV. Made ten times faster both ways, it raises the growth a few cycles later from 0.015 to 0.085, the most of 37 tried that pile up no residue. Over the last 20 of 200 more cycles the mean growth is 0.088 with that haste, and 0.015 without."}}, "RPBE": {"outcomes": {"50 to 650 °C": "no growth of Ni"}, "°C": [100, 150, 200, 250, 300, 350, 400], "Ni in a cycle": [0, 0, 0, 0, 0, 0, 0], "Ni from the precursor alone, with no sink for its carbon": [0, 0, 0, 0, 0, 0, 0], "Ni from the precursor alone, if its residues can form solids, and its carbon graphite, with no barrier": [0, 0, 0, 0, 0, 0, 0], "C left in broken ligands by its first dose": [0, 0, 0, 0, 0, 0, 0], "at_400_°C_where_the_cycles_give_no_growth": {"left_on_each_nm2": {}, "most_limiting_step": "Ni(CH2CHCH2)(Cp)* → Ni(cyclo[CCHCHCHCH])(CH2CHCH2)* + H*, in the dose and purge of Ni(CH2CHCH2)Cp. Its barrier on the bare face is 0.42 eV. Made ten times faster both ways, it raises the growth a few cycles later from 1e-05 to 7e-05, the most of 46 tried that pile up no residue. Over the last 20 of 200 more cycles the mean growth is 6.9e-05 with that haste, and 1e-05 without."}}, "rev-vdW-DF2, if every adsorbate crowds every other": {"50 to 500 °C": "no growth of Ni, with solid C favoured", "525 to 650 °C": "unlimited growth, with solid C favoured"}}, "one_simulated_cycle": {"about": "Cycle 100 of rev-vdW-DF2's simulation at 400 °C, on each nm². Only the largest amounts are given.", "doses": [{"dose": "Ni(CH2CHCH2)Cp", "gases_given_off_less_taken_up": {"C2H2(g)": 0.0082}, "left_after_its_purge": {"CCHCHC*": 1.7, "CCHCCHC*": 1.6, "CHCCHC*": 0.64}}, {"dose": "(CH3)2NNH2", "gases_given_off_less_taken_up": {"C2H2(g)": 0.012}, "left_after_its_purge": {"CCHCHC*": 1.7, "CCHCCHC*": 1.7, "CHCCHC*": 0.62}}]}, "simulated_window_up_to_400_°C": {"rev-vdW-DF2": "none", "r²SCAN+rVV10": "none", "optB88-vdW": "none", "RPBE": "none", "agreement": "No functional has one.", "rev-vdW-DF2, if every adsorbate crowds every other": "none"}}